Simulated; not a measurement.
{"material": "amorphous SiO₂/largely crystalline HfO₂ with an oxide layer of 75% Zr and 25% Al", "family": "dipole layers between amorphous silica and largely crystalline hafnia", "design": {"dopant": "Zr", "codopant": "Al", "share": 25}, "added_cations_1e14_per_cm2": {"Al": 1.81, "Zr": 5.44}, "method": "Learned potentials made this structure. NEP89 quenched the two films, and PET-MAD relaxed them, and then, with every mass set to 25 u, melted the middle of the stack at 5000 K, held it at 3200 K for 4.5 ps, cooled it to 1400 K in 9 ps and then to 100 K, and relaxed it. r²SCAN at 500 eV (PAW, Γ point, dipole correction) then relaxed it for up to 12 steps, towards 0.12 eV/Å. Atoms tagged 0 stayed where the potentials put them, and those tagged 2 moved as one body. The undoped stacks' and crystalline oxides' values were calculated beforehand in the DFT code, with the same PAW files. A threshold shift is the vacuum step of a blank, which is the same stack with a layer of HfO₂, less this stack's.", "check_against_measurements": "This method missed its check: for six elements, differences between mean shifts were 0.32 V off, where 0.25 was allowed and predicting no change gives 0.44. That supports a large change's direction, and not its size. The other quantities are unchecked. Measured with Al alone, in other stacks: +40 mV for each 10¹⁴/cm² (Suarez-Segovia et al., IEEE Electron Device Letters), and +0.12 V for 0.56 nm of its oxide (Zheng et al., IEEE Transactions on Electron Devices, 2022). No measured shift was compared for Zr.", "limits": "There is no silicon channel, gate metal or fixed charge, and the layer was put at the interface by hand. The potentials have no explicit long-range electrostatics. PET-MAD's energies favour large dipoles more than r²SCAN's do, so it probably exaggerates differences between layers. The slab's free faces can set its gap. The melt's height is fixed by an assumed volume for each oxide, which the added thickness mostly repeats.", "note": "This is one small glass. Its step scatters from glass to glass by 0.6 to 1.2 V, depending on the layer, so only the mean of many is a prediction. A state's shares are as the DFT code divides it among the atoms, and another division would give other shares.", "zero_of_the_shifts": "The blank only adds HfO₂ to HfO₂, which should shift nothing, yet its vacuum step lies 0.26 ± 0.05 V from that of the stack with no layer, for an unknown cause. So the zero of these shifts is unsure by about that much, and those from the blank were mostly more negative than the measured ones. This layer's mean shift is negative from the blank and positive from the stack with no layer, so the calculation doesn't show which way it moves a threshold.", "threshold_shift_of_all_cells_V": {"mean": -0.049, "standard_error": 0.066, "cells": 128, "mean_from_the_stack_with_no_layer": 0.216}, "r2SCAN": {"vacuum_step_hafnia_less_silica_eV": -2.792, "slab_gap_eV": 1.774, "highest_filled_state_shares": {"O": 0.94, "Si": 0.06, "Hf": 0.0, "Zr": 0.0, "Al": 0.0}, "lowest_empty_state_shares": {"O": 0.4, "Si": 0.0, "Hf": 0.48, "Zr": 0.13, "Al": 0.0}, "threshold_shift_V": 0.896, "largest_force_left_eV_per_angstrom": 0.118, "dopants": {"Al": {"effective_coordination_number": 3.75, "oxygen_bond_angstrom": 1.786, "share_of_its_oxygens_on_Si": 0.78, "share_of_its_oxygens_on_Hf": 0.22}, "Zr": {"effective_coordination_number": 5.74, "oxygen_bond_angstrom": 2.111, "share_of_its_oxygens_on_Si": 0.46, "share_of_its_oxygens_on_Hf": 0.57}}, "Si_O_Si_bridges": 40, "oxygens_on_one_Si": 16, "O_O_bonds": 0}, "structure_from_the_learned_potentials": {"cell_angstrom": [10.5, 10.5, 29.0], "elements": "O O O O Si Si O Si Si Si Si O O Si O O O O Si O O O Si O O O Si Si O Si Si Si Si O O O O Si O O O Si O Si O O O O Si O O O O O O Si Si O Si O O O O O Si O O O O Si O O Hf O O O O O O O O O O O O O O Hf O Hf O Hf O O Hf O O O O O Hf Hf O Hf O O O O O Hf O Hf Hf Hf O Hf O Hf O Hf O O O O O O Hf Hf Hf O Hf O O O Hf Hf Hf O O O O Hf Hf O O Zr O O O O Zr O Al O O O Zr O Zr Zr Zr Al O O O O O", "tags": "11100110101111110100100100100100010101110111101110000011010011101010010111211112112221122211221212112121222222211222121212121112221211212112111211111111111111111111111", "positions_angstrom": [[10.215, 4.647, 9.203], [4.067, 7.709, 13.966], [3.371, 3.992, 17.985], [1.158, 9.436, 7.296], [10.282, 9.322, 8.102], [7.36, 2.407, 15.121], [2.345, 10.491, 13.912], [3.871, 9.848, 6.61], [2.311, 4.661, 14.474], [7.702, 5.45, 6.562], [3.87, 0.21, 9.521], [4.355, 6.786, 11.261], [1.089, 6.663, 10.322], [7.723, 7.382, 11.733], [6.957, 8.838, 11.813], [3.574, 3.779, 14.987], [6.388, 6.367, 6.363], [0.576, 10.012, 11.982], [8.786, 3.986, 8.955], [4.925, 8.612, 6.44], [1.207, 4.165, 11.194], [4.45, 1.598, 8.932], [5.206, 7.167, 7.123], [0.241, 9.357, 9.69], [5.641, 7.363, 8.688], [8.546, 9.056, 5.522], [7.784, 6.561, 14.65], [4.771, 2.083, 7.419], [7.656, 3.997, 5.827], [1.095, 5.146, 9.858], [1.164, 9.407, 5.684], [3.706, 4.853, 8.019], [9.131, 0.048, 5.925], [4.802, 5.033, 9.287], [3.899, 6.18, 7.083], [8.156, 3.254, 10.239], [9.299, 10.493, 7.555], [8.773, 1.994, 11.062], [7.613, 0.905, 11.354], [9.522, 2.806, 12.317], [9.624, 7.906, 7.642], [0.772, 0.218, 10.486], [6.199, 9.324, 16.308], [1.007, 0.548, 13.239], [7.365, 9.749, 9.276], [0.422, 7.996, 5.276], [5.028, 10.231, 10.58], [2.912, 5.564, 13.26], [5.422, 6.393, 9.99], [3.931, 3.467, 7.187], [6.352, 2.299, 7.286], [4.395, 0.877, 6.375], [0.125, 0.099, 5.219], [2.744, 9.601, 5.426], [6.897, 6.421, 10.679], [0.59, 3.279, 12.387], [9.46, 7.758, 6.006], [9.316, 7.592, 11.588], [7.792, 2.586, 6.633], [8.871, 6.288, 5.786], [6.422, 2.512, 16.492], [6.585, 3.63, 14.39], [8.95, 1.437, 17.968], [8.246, 1.367, 5.643], [6.748, 10.062, 10.669], [8.867, 2.793, 7.844], [0.916, 3.984, 13.853], [2.251, 5.004, 8.717], [7.91, 5.144, 8.167], [3.423, 6.959, 12.576], [3.472, 9.816, 8.198], [2.091, 7.916, 12.404], [1.98, 2.502, 18.411], [2.969, 7.719, 18.391], [1.488, 9.493, 23.778], [0.803, 4.351, 18.11], [0.491, 5.999, 20.032], [8.69, 4.388, 18.002], [8.106, 8.166, 14.862], [6.73, 5.995, 23.781], [3.234, 9.577, 20.07], [4.029, 6.029, 16.586], [1.802, 7.743, 21.962], [9.546, 9.498, 23.729], [9.542, 6.002, 23.736], [3.37, 0.811, 18.117], [0.533, 2.533, 19.881], [5.583, 0.745, 23.35], [4.333, 4.252, 21.768], [8.175, 5.998, 22.259], [5.709, 9.325, 19.804], [4.487, 7.66, 19.713], [4.332, 0.745, 21.763], [7.058, 4.247, 21.966], [7.195, 5.985, 18.553], [7.057, 0.746, 21.965], [3.22, 5.831, 19.959], [4.288, 6.005, 23.727], [6.423, 6.154, 15.512], [1.576, 5.319, 15.813], [5.586, 4.247, 23.353], [4.699, 0.708, 19.675], [7.056, 7.747, 21.968], [4.57, 4.233, 19.664], [1.806, 0.745, 21.961], [9.585, 0.747, 21.775], [9.544, 2.496, 23.73], [6.731, 9.497, 23.781], [1.803, 4.249, 21.956], [2.92, 9.494, 22.245], [4.289, 9.498, 23.718], [9.887, 0.756, 19.653], [2.18, 9.606, 18.129], [0.34, 0.745, 23.356], [9.584, 4.249, 21.776], [5.582, 7.746, 23.354], [0.492, 7.73, 14.584], [0.341, 4.246, 23.357], [5.858, 7.549, 18.025], [0.338, 7.744, 23.36], [5.766, 5.973, 19.987], [1.487, 5.992, 23.78], [8.481, 9.609, 19.916], [1.487, 2.499, 23.773], [8.466, 2.557, 20.143], [3.22, 2.508, 20.111], [7.234, 2.548, 18.434], [2.923, 5.997, 22.248], [8.173, 9.497, 22.257], [4.29, 2.498, 23.717], [9.948, 4.3, 19.735], [6.731, 2.496, 23.777], [10.328, 0.625, 14.31], [0.922, 2.579, 16.406], [8.175, 2.496, 22.256], [9.972, 7.612, 19.615], [2.922, 2.498, 22.243], [5.743, 2.56, 19.843], [6.398, 0.696, 18.397], [9.585, 7.744, 21.775], [8.438, 5.956, 20.124], [2.298, 5.864, 17.849], [7.104, 9.318, 18.312], [4.332, 7.745, 21.765], [8.92, 2.777, 15.577], [9.929, 8.013, 16.196], [0.54, 9.297, 19.472], [6.02, 4.403, 17.993], [8.474, 7.605, 18.067], [2.346, 0.452, 10.19], [4.931, 7.733, 15.983], [9.057, 5.893, 15.458], [7.533, 9.806, 15.301], [7.515, 6.444, 13.092], [10.134, 1.353, 10.296], [8.782, 9.816, 16.596], [10.207, 4.26, 16.285], [0.895, 9.55, 16.366], [5.289, 4.265, 15.887], [2.196, 8.7, 14.611], [10.223, 0.931, 16.313], [0.507, 7.916, 11.352], [0.851, 0.768, 18.148], [0.501, 7.076, 17.641], [1.424, 1.886, 12.444], [3.355, 8.92, 16.282], [7.395, 0.88, 14.612]]}, "structure_after_r2SCAN": {"cell_angstrom": [10.5, 10.5, 29.0], "elements": "O O O O Si Si O Si Si Si Si O O Si O O O O Si O O O Si O O O Si Si O Si Si Si Si O O O O Si O O O Si O Si O O O O Si O O O O O O Si Si O Si O O O O O Si O O O O Si O O Hf O O O O O O O O O O O O O O Hf O Hf O Hf O O Hf O O O O O Hf Hf O Hf O O O O O Hf O Hf Hf Hf O Hf O Hf O Hf O O O O O O Hf Hf Hf O Hf O O O Hf Hf Hf O O O O Hf Hf O O Zr O O O O Zr O Al O O O Zr O Zr Zr Zr Al O O O O O", "tags": "11100110101111110100100100100100010101110111101110000011010011101010010111211112112221122211221212112121222222211222121212121112221211212112111211111111111111111111111", "positions_angstrom": [[10.208, 4.657, 9.18], [4.108, 7.679, 13.818], [3.435, 3.929, 17.749], [1.158, 9.436, 7.296], [10.282, 9.322, 8.102], [7.404, 2.364, 14.894], [2.4, 10.51, 13.841], [3.871, 9.848, 6.61], [2.327, 4.666, 14.312], [7.702, 5.45, 6.562], [3.926, 0.188, 9.509], [4.383, 6.776, 11.165], [1.094, 6.676, 10.288], [7.754, 7.379, 11.654], [6.944, 8.798, 11.933], [3.598, 3.77, 14.768], [6.388, 6.367, 6.363], [0.624, 10.027, 11.921], [8.786, 3.986, 8.955], [4.925, 8.612, 6.44], [1.192, 4.175, 11.15], [4.45, 1.598, 8.932], [5.206, 7.167, 7.123], [0.302, 9.335, 9.678], [5.641, 7.363, 8.688], [8.546, 9.056, 5.522], [7.838, 6.478, 14.495], [4.771, 2.083, 7.419], [7.656, 3.997, 5.827], [1.083, 5.165, 9.825], [1.164, 9.407, 5.684], [3.706, 4.853, 8.019], [9.131, 0.048, 5.925], [4.831, 4.999, 9.255], [3.899, 6.18, 7.083], [8.17, 3.24, 10.236], [9.299, 10.493, 7.555], [8.791, 1.948, 11.005], [7.64, 0.866, 11.314], [9.536, 2.749, 12.275], [9.624, 7.906, 7.642], [0.828, 0.224, 10.427], [6.244, 9.292, 16.061], [1.076, 0.567, 13.141], [7.615, 9.448, 9.446], [0.422, 7.996, 5.276], [5.13, 10.184, 10.5], [2.854, 5.595, 13.103], [5.461, 6.36, 9.938], [3.931, 3.467, 7.187], [6.352, 2.299, 7.286], [4.395, 0.877, 6.375], [0.125, 0.099, 5.219], [2.744, 9.601, 5.426], [6.931, 6.41, 10.614], [0.58, 3.267, 12.311], [9.46, 7.758, 6.006], [9.337, 7.634, 11.544], [7.792, 2.586, 6.633], [8.871, 6.288, 5.786], [6.467, 2.45, 16.27], [6.616, 3.602, 14.194], [8.993, 1.356, 17.772], [8.246, 1.367, 5.643], [6.841, 9.958, 10.678], [8.867, 2.793, 7.844], [0.889, 3.985, 13.782], [2.251, 5.004, 8.717], [7.91, 5.144, 8.167], [3.427, 6.97, 12.431], [3.472, 9.816, 8.198], [2.143, 7.981, 12.275], [2.023, 2.456, 18.178], [2.988, 7.667, 18.227], [1.551, 9.442, 23.539], [0.863, 4.308, 17.902], [0.549, 5.944, 19.818], [8.744, 4.323, 17.768], [8.142, 8.086, 14.688], [6.793, 5.943, 23.542], [3.29, 9.548, 19.842], [4.088, 6.001, 16.41], [1.865, 7.691, 21.722], [9.608, 9.446, 23.49], [9.605, 5.951, 23.497], [3.432, 0.764, 17.876], [0.583, 2.484, 19.654], [5.646, 0.694, 23.111], [4.396, 4.201, 21.529], [8.238, 5.947, 22.02], [5.759, 9.284, 19.565], [4.556, 7.61, 19.477], [4.395, 0.694, 21.524], [7.121, 4.196, 21.726], [7.245, 5.94, 18.293], [7.12, 0.695, 21.726], [3.287, 5.763, 19.732], [4.351, 5.954, 23.487], [6.494, 6.085, 15.392], [1.628, 5.322, 15.659], [5.649, 4.195, 23.114], [4.752, 0.665, 19.433], [7.119, 7.695, 21.729], [4.632, 4.176, 19.426], [1.868, 0.694, 21.722], [9.648, 0.695, 21.536], [9.607, 2.445, 23.491], [6.794, 9.445, 23.542], [1.866, 4.198, 21.716], [2.983, 9.443, 22.006], [4.352, 9.446, 23.479], [9.95, 0.684, 19.437], [2.242, 9.561, 17.916], [0.403, 0.693, 23.117], [9.647, 4.198, 21.537], [5.645, 7.694, 23.115], [0.517, 7.71, 14.384], [0.404, 4.194, 23.118], [5.912, 7.522, 17.801], [0.401, 7.692, 23.12], [5.83, 5.929, 19.744], [1.55, 5.94, 23.54], [8.524, 9.563, 19.688], [1.55, 2.447, 23.533], [8.516, 2.516, 19.915], [3.278, 2.455, 19.878], [7.286, 2.491, 18.208], [2.986, 5.945, 22.009], [8.236, 9.445, 22.018], [4.353, 2.446, 23.478], [9.999, 4.246, 19.495], [6.794, 2.445, 23.538], [10.356, 0.603, 14.161], [0.971, 2.522, 16.218], [8.238, 2.445, 22.017], [10.031, 7.55, 19.37], [2.985, 2.446, 22.004], [5.805, 2.508, 19.623], [6.436, 0.652, 18.162], [9.648, 7.692, 21.536], [8.489, 5.908, 19.872], [2.345, 5.822, 17.653], [7.15, 9.281, 18.056], [4.395, 7.694, 21.526], [8.954, 2.73, 15.384], [9.956, 7.971, 15.989], [0.584, 9.248, 19.273], [6.076, 4.338, 17.781], [8.515, 7.571, 17.83], [2.409, 0.442, 10.195], [4.981, 7.699, 15.764], [9.122, 5.841, 15.3], [7.569, 9.759, 15.022], [7.591, 6.321, 12.949], [10.178, 1.348, 10.241], [8.805, 9.785, 16.342], [10.264, 4.208, 16.06], [0.931, 9.504, 16.18], [5.319, 4.207, 15.685], [2.223, 8.685, 14.441], [10.264, 0.875, 16.14], [0.506, 7.984, 11.234], [0.919, 0.71, 17.956], [0.532, 7.034, 17.448], [1.481, 1.92, 12.379], [3.397, 8.854, 16.124], [7.423, 0.846, 14.37]]}, "run_times": ["melt and quench of 2 cells with the learned potential PET-MAD, 64 runs (167 atoms): 2,811 to 7,148 s each on 4 vCPUs (AMD EPYC, Intel Xeon).", "r²SCAN relaxation, 128 runs (167 atoms): 130 to 963 s each on 16 vCPUs (AMD EPYC, Intel Xeon).", "HSE06 single point, 4 runs (167 atoms): 444 to 1,041 s each on 16 vCPUs (AMD EPYC, Intel Xeon)."]}